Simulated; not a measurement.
{"formula": "PbIBr2", "space_group": "C2/m", "property": "effective masses", "method": {"name": "r²SCAN+rVV10 without spin–orbit coupling or phonons, as the bare bands' conductivity masses, averaged over each edge's carriers at 300 K", "program": "The DFT code and BoltzTraP2 26.3.1"}, "notes": ["The layers lie in the bc plane.", "A carrier's mass is the harmonic mean over directions.", "The distance to the next band is the least at one k-point, among the states within 0.1 eV of the edge.", "Spin–orbit coupling on its heavy atoms can change the masses markedly.", "Values are capped at 50 mₑ. A heavier mass is only rough, and the interpolation's noise can make it far too light.", "Coordinates of k are in the reciprocal axes of the conventional cell.", "The remaining notes are on the crystal's structure and ground state.", "The gap of a halide in r²SCAN+rVV10 is typically 25 to 35% too narrow, by our tests.", "With spin–orbit coupling a gap in r²SCAN+rVV10 is usually too narrow, so it needn't be nearer the real one than the gap without."], "caution": "Some of these results are doubtful; see the notes after them.", "structure": {"cell": {"a": 20.1, "b": 4.448, "c": 8.098, "beta": 117.97}, "sites": [["Pb", "4i", 0.2262, 0, 0.233], ["I", "4i", 0.0402, 0, 0.9034], ["Br", "4i", 0.1737, 0, 0.7835], ["Br", "4i", 0.3413, 0, 0.6326]], "relaxed_in": "r²SCAN+rVV10", "starting_structure": "a calculated one from the Alexandria database"}, "values": {"electron_mass_mₑ": 4.1, "electron_masses_by_direction_mₑ": {"at 12° from [10−1]": 1.7, "along b": 7.9, "at 29° from the normal to the ab plane": 31}, "electron_mass_within_layers_mₑ": 3.7, "electron_density_of_states_mass_mₑ": 8.3, "effective_density_of_conduction_states_at_300_K_per_cm3": 6e+20, "conduction_bottom_at": "near k = (0.05, 0.35, −0.47)", "distance_to_the_next_conduction_band_eV": 1.21, "hole_mass_mₑ": 2.1, "hole_masses_by_direction_mₑ": {"along b": 0.72, "at 6° from a": 28, "at 6° from the normal to the ab plane": "over 50"}, "hole_mass_within_layers_mₑ": 1.4, "hole_density_of_states_mass_mₑ": 5.6, "effective_density_of_valence_states_at_300_K_per_cm3": 3.3e+20, "valence_top_at": "zone-boundary point k = (0, 0, 0.5)", "distance_to_the_next_valence_band_eV": 0.33}, "ground_state": {"method": "r²SCAN+rVV10", "program": "dft", "energy_above_hull_meV_per_atom": 49, "magnetic_order": "none"}, "notes_on_the_results": {"notes": ["Holes, whose edge lies at the zone-boundary point k = (0, 0, 0.5): 0.72 mₑ along b, 28.4 at 6° from a and 250 at 6° from the normal to the ab plane, with a harmonic mean of 2.11. Within the layers the mass runs from 0.72 mₑ along b to 73 along c, with a harmonic mean of 1.43. Their density-of-states mass, with all bands and valleys, is 5.62 mₑ. At the edge's own wavevector, the next band lies 0.48 eV lower. Among the states within 0.1 eV of the edge, that vertical distance falls to about 0.33 eV.", "With spin–orbit coupling the valence top is at Γ, so the holes' masses may differ from these."], "on_the_method": {"known_error": "We have no test on bands as narrow as its electrons', whose masses depend strongly on the functional, and whose real carriers often hop as small polarons."}}, "run_times": {"this_property": ["r²SCAN+rVV10 single point with band energies, 5 runs (8 atoms, 36 k-points): from 8 s (bands at 58 k-points) to 15 s (bands at 320 k-points) on 16 vCPUs, summing to 63 s.", "r²SCAN+rVV10 single point with band energies (8 atoms, 36 k-points, bands at 1 k-point): 10 s on 4 vCPUs (AMD EPYC).", "BoltzTraP2, band interpolation and Boltzmann transport (8 atoms, 3 bands, 560 irreducible k-points): 6 s on 4 vCPUs (AMD EPYC).", "Together these used 18 vCPU-minutes."]}}